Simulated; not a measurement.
{"formula": "CsHgBr3", "space_group": "P3_121", "property": "band gap under pressure", "method": {"name": "r²SCAN+rVV10, from cells of slightly less and more volume with the shape and atoms relaxed, at 0 K", "program": "dft", "known_error": "In our tests of r²SCAN on nine mostly stiff crystals without moments, the gap's dE/d ln V was on average 1.0 eV from the measured one and its dE/dP 7 meV per GPa, though a soft crystal's error per GPa can be many times that."}, "notes": ["The slopes leave out spin–orbit coupling, which can change them.", "The remaining notes are on the crystal's structure and ground state.", "The gap of a halide in r²SCAN+rVV10 is typically 25 to 35% too narrow, by our tests."], "structure": {"cell": {"a": 8, "c": 9.722}, "sites": [["Cs", "3a", 0.3018, 0, "1/3"], ["Hg", "3b", 0.3299, 0, "5/6"], ["Br", "3a", 0.7902, 0, "1/3"], ["Br", "6c", 0.2429, 0.7341, 0.0092]], "relaxed_in": "r²SCAN+rVV10", "starting_structure": "a calculated one from the Materials Cloud three-dimensional crystals database, as copied in the data set Massive Atomic Diversity"}, "values": {"gap_slope_with_pressure_meV_per_GPa": -469, "gap_slope_with_log_volume_eV": 7.12, "least_direct_gap_slope_with_log_volume_eV": 5.32, "hydrostatic_bulk_modulus_GPa": 15.2}, "ground_state": {"method": "r²SCAN+rVV10", "program": "dft", "energy_above_hull_meV_per_atom": 0, "band_gap_eV": 1.52, "band_gap_with_spin_orbit_eV": 1.5, "magnetic_order": "none"}, "notes_on_the_results": {"notes": ["With 2% less and more volume (steps of 0.02 in ln V), and the shape and atoms relaxed, the pressure changes by +0.33 and −0.28 GPa, which is a bulk modulus of 15.2 GPa. Each 1% of volume changes a by 0.41% and c by 0.19%.", "The r²SCAN+rVV10 gap changes by −147 meV when squeezed and by +138 meV when stretched, so dE/d ln V is 7.12 eV and dE/dP is −469.1 meV per GPa.", "The least direct gap changes by −110 meV when squeezed and by +103 meV when stretched, so its dE/d ln V is 5.32 eV and its dE/dP is −350.4 meV per GPa."]}, "run_times": {"this_property": ["r²SCAN+rVV10 relaxation in a fixed cell, 5 runs (15 atoms, 100 k-points): from 11 s (1 step) to 33 s (6 steps) on 16 vCPUs (AMD EPYC), summing to 1.8 min.", "r²SCAN+rVV10 single point with band energies, 3 runs (15 atoms, 18 k-points, bands at 15 k-points): 18 to 19 s each on 4 vCPUs (AMD EPYC), summing to 56 s.", "Together these used 33 vCPU-minutes."]}}